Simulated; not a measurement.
{"material": "amorphous SiO₂/largely crystalline HfO₂ with an oxide layer of 50% Ga and 50% Tc", "family": "dipole layers between amorphous silica and largely crystalline hafnia", "design": {"dopant": "Ga", "codopant": "Tc", "share": 50}, "added_cations_1e14_per_cm2": {"Ga": 3.63, "Tc": 3.63}, "method": "Learned potentials made this structure. NEP89 quenched the two films, and PET-MAD relaxed them, and then, with every mass set to 25 u, melted the middle of the stack at 5000 K, held it at 3200 K for 4.5 ps, cooled it to 1400 K in 9 ps and then to 100 K, and relaxed it. r²SCAN at 500 eV (PAW, Γ point, dipole correction) then relaxed it for up to 12 steps, towards 0.12 eV/Å. Atoms tagged 0 stayed where the potentials put them, and those tagged 2 moved as one body. The undoped stacks' and crystalline oxides' values were calculated beforehand in the DFT code, with the same PAW files. A threshold shift is the vacuum step of a blank, which is the same stack with a layer of HfO₂, less this stack's. In trials with Tc alone, no chain of bonds joined the silica to the hafnia in 8 of 11 cells. The shift of such a cell is that of two separate faces with the oxide between them, and not of a bonded gate stack.", "check_against_measurements": "This method missed its check: for six elements, differences between mean shifts were 0.32 V off, where 0.25 was allowed and predicting no change gives 0.44. That supports a large change's direction, and not its size. The other quantities are unchecked. No measured shift was compared for Ga. No measured shift was compared for Tc.", "limits": "There is no silicon channel, gate metal or fixed charge, and the layer was put at the interface by hand. The potentials have no explicit long-range electrostatics. PET-MAD's energies favour large dipoles more than r²SCAN's do, so it probably exaggerates differences between layers. The slab's free faces can set its gap. The melt's height is fixed by an assumed volume for each oxide, which the added thickness mostly repeats.", "note": "This is one small glass. Its step scatters from glass to glass by 0.6 to 1.2 V, depending on the layer, so only the mean of many is a prediction. A state's shares are as the DFT code divides it among the atoms, and another division would give other shares.", "zero_of_the_shifts": "The blank only adds HfO₂ to HfO₂, which should shift nothing, yet its vacuum step lies 0.26 ± 0.05 V from that of the stack with no layer, for an unknown cause. So the zero of these shifts is unsure by about that much, and those from the blank were mostly more negative than the measured ones. This layer's mean shift is negative from the blank and positive from the stack with no layer, so the calculation doesn't show which way it moves a threshold.", "threshold_shift_of_all_cells_V": {"mean": -0.066, "standard_error": 0.079, "cells": 108, "mean_from_the_stack_with_no_layer": 0.228}, "left_out_of_the_mean_because": "the gap was under 0.2 eV", "r2SCAN": {"vacuum_step_hafnia_less_silica_eV": -2.5, "slab_gap_eV": 0.02, "highest_filled_state_shares": {"Si": 0.03, "O": 0.93, "Hf": 0.0, "Tc": 0.03, "Ga": 0.0}, "lowest_empty_state_shares": {"Si": 0.01, "O": 0.47, "Hf": 0.01, "Tc": 0.49, "Ga": 0.02}, "threshold_shift_V": 0.587, "largest_force_left_eV_per_angstrom": 0.543, "dopants": {"Ga": {"effective_coordination_number": 4.19, "oxygen_bond_angstrom": 1.877, "share_of_its_oxygens_on_Si": 0.18, "share_of_its_oxygens_on_Hf": 0.71}, "Tc": {"effective_coordination_number": 4.14, "oxygen_bond_angstrom": 1.746, "share_of_its_oxygens_on_Si": 0.11, "share_of_its_oxygens_on_Hf": 0.44}}, "Si_O_Si_bridges": 45, "oxygens_on_one_Si": 6, "O_O_bonds": 0}, "structure_from_the_learned_potentials": {"cell_angstrom": [10.5, 10.5, 31.0], "elements": "Si Si O O O O Si Si O Si Si Si O O Si O O O O O Si Si Si O Si Si O O Si Si O Si O O O O O Si Si O O O O O O O O O O O Si O Si O O O Si O O O Si O O O O O O O O Si Si O O O O O O O O Hf Hf O Hf Hf O O Hf O O Hf Hf O O O Hf O O O O O O O Hf O O Hf Hf Hf Hf O O Hf Hf O O O Hf Hf O O O O O O Hf O O Hf Hf O O O O Hf O O Hf O O O Hf O Hf O O O O O O O O O Tc Ga Ga O Ga O Tc O O Ga Tc O O O O O O O Tc O", "tags": "0101000101110111110101010110000011101111000110111011010110100001100110101222221122222221122112121212111111122221122122211121221212122111112211111111111111111111111111111111", "positions_angstrom": [[0.085, 1.847, 6.567], [1.305, 6.712, 10.136], [5.733, 1.923, 9.229], [1.839, 2.741, 11.636], [9.48, 2.924, 5.936], [9.494, 8.159, 6.507], [8.336, 3.964, 6.562], [1.601, 9.036, 12.05], [6.788, 7.422, 6.277], [3.429, 3.018, 11.74], [6.874, 2.163, 10.319], [5.471, 0.718, 12.585], [6.843, 3.628, 5.988], [3.929, 7.225, 12.254], [4.272, 8.6, 11.432], [3.705, 4.412, 12.523], [5.953, 5.723, 12.421], [0.317, 9.987, 11.872], [8.656, 5.58, 6.458], [9.723, 8.34, 13.545], [0.212, 9.227, 6.858], [0.736, 3.888, 11.282], [4.4, 2.756, 8.834], [10.468, 3.983, 12.716], [8.275, 7.118, 6.939], [8.835, 7.104, 9.978], [1.222, 7.566, 11.513], [4.267, 8.167, 5.495], [3.259, 9.254, 6.246], [3.869, 7.798, 8.614], [1.657, 8.867, 6.134], [5.261, 3.991, 6.249], [8.767, 2.078, 13.91], [8.102, 5.952, 10.866], [9.679, 4.165, 15.151], [4.216, 2.88, 5.624], [5.181, 9.63, 12.301], [7.946, 0.663, 14.008], [7.228, 4.966, 11.785], [3.822, 3.303, 10.202], [1.594, 2.156, 6.018], [10.28, 0.24, 6.371], [2.362, 7.375, 9.042], [4.768, 8.118, 9.958], [2.911, 9.485, 11.234], [8.092, 7.309, 8.559], [8.325, 1.71, 9.779], [4.191, 1.743, 12.432], [6.822, 3.697, 10.864], [3.715, 9.208, 7.816], [9.228, 3.602, 13.676], [8.84, 8.413, 10.94], [5.203, 6.975, 6.174], [7.981, 4.443, 13.116], [8.313, 3.641, 8.143], [8.338, 10.347, 12.665], [9.392, 9.229, 12.222], [0.012, 2.103, 8.168], [10.315, 6.625, 9.533], [4.516, 6.73, 7.614], [3.172, 1.799, 6.295], [5.078, 5.465, 5.549], [3.427, 1.845, 7.906], [1.56, 5.185, 10.707], [10.091, 3.547, 10.207], [3.462, 0.288, 5.738], [4.916, 3.97, 7.861], [6.31, 0.868, 13.985], [6.532, 1.17, 11.496], [9.313, 2.744, 9.036], [4.423, 5.815, 12.924], [0.502, 9.185, 8.476], [3.503, 0.512, 14.908], [4.291, 4.304, 23.692], [1.814, 2.549, 25.45], [4.623, 6.054, 25.503], [9.873, 2.546, 25.504], [1.814, 6.051, 25.45], [0.686, 7.094, 19.447], [6.744, 4.398, 21.392], [3.18, 9.55, 23.976], [7.063, 9.552, 25.448], [5.768, 7.8, 25.078], [0.517, 4.296, 25.079], [4.291, 0.802, 23.693], [1.763, 7.801, 23.491], [0.516, 7.797, 25.078], [8.581, 6.513, 15.136], [8.124, 2.576, 21.914], [0.519, 0.797, 25.079], [8.431, 9.55, 23.976], [8.468, 7.776, 19.973], [3.549, 3.786, 17.058], [9.543, 0.798, 23.692], [1.511, 4.255, 18.083], [7.013, 7.797, 23.491], [2.773, 8.18, 15.98], [1.814, 9.549, 25.45], [5.614, 9.364, 21.673], [7.065, 6.052, 25.451], [2.757, 4.004, 19.674], [0.22, 4.253, 19.728], [1.618, 8.125, 17.895], [5.466, 3.654, 19.145], [5.624, 2.633, 21.477], [9.502, 6.015, 20.174], [1.613, 4.367, 21.419], [3.18, 6.053, 23.977], [5.766, 0.8, 25.079], [4.622, 9.55, 25.503], [7.061, 2.549, 25.448], [9.341, 2.636, 20.359], [6.857, 7.739, 21.362], [9.874, 6.048, 25.501], [1.763, 4.3, 23.493], [2.524, 1.005, 19.732], [8.43, 2.547, 23.978], [8.43, 6.048, 23.976], [4.62, 2.553, 25.505], [10.465, 7.825, 16.36], [5.767, 6.068, 21.149], [8.205, 6.033, 21.864], [9.541, 4.296, 23.693], [7.443, 6.922, 17.493], [3.18, 2.552, 23.976], [7.013, 0.799, 23.492], [2.924, 2.542, 21.851], [5.765, 4.301, 25.08], [6.658, 0.72, 21.402], [7.011, 4.301, 23.494], [10.082, 5.339, 17.422], [1.763, 0.802, 23.492], [9.542, 7.799, 23.689], [1.697, 7.717, 21.256], [5.693, 8.866, 16.662], [2.832, 6.054, 21.806], [4.054, 2.386, 20.195], [5.807, 8.322, 19.435], [4.292, 7.802, 23.69], [9.873, 9.547, 25.503], [1.393, 0.743, 21.407], [0.325, 6.022, 21.657], [9.276, 9.77, 19.878], [2.868, 9.602, 21.819], [4.145, 5.937, 14.528], [8.186, 4.345, 19.926], [8.385, 10.306, 15.314], [0.364, 9.424, 21.226], [2.097, 8.976, 13.645], [0.961, 6.019, 14.702], [2.123, 6.053, 17.179], [2.9, 8.369, 19.577], [6.719, 8.392, 17.893], [4.2, 9.475, 20.399], [1.267, 0.756, 18.26], [7.966, 9.588, 18.083], [9.734, 9.111, 15.195], [0.372, 2.607, 21.705], [5.067, 4.455, 17.592], [6.282, 4.201, 16.473], [0.249, 9.576, 18.398], [2.686, 6.411, 15.419], [2.353, 9.883, 15.269], [4.869, 6.11, 17.826], [2.345, 10.1, 17.213], [8.026, 0.987, 19.922], [10.489, 1.049, 19.796], [1.096, 2.445, 17.565], [5.059, 0.61, 19.985], [0.69, 10.466, 15.237], [10.007, 5.919, 15.744], [8.138, 9.644, 21.754]]}, "structure_after_r2SCAN": {"cell_angstrom": [10.5, 10.5, 31.0], "elements": "Si Si O O O O Si Si O Si Si Si O O Si O O O O O Si Si Si O Si Si O O Si Si O Si O O O O O Si Si O O O O O O O O O O O Si O Si O O O Si O O O Si O O O O O O O O Si Si O O O O O O O O Hf Hf O Hf Hf O O Hf O O Hf Hf O O O Hf O O O O O O O Hf O O Hf Hf Hf Hf O O Hf Hf O O O Hf Hf O O O O O O Hf O O Hf Hf O O O O Hf O O Hf O O O Hf O Hf O O O O O O O O O Tc Ga Ga O Ga O Tc O O Ga Tc O O O O O O O Tc O", "tags": "0101000101110111110101010110000011101111000110111011010110100001100110101222221122222221122112121212111111122221122122211121221212122111112211111111111111111111111111111111", "positions_angstrom": [[0.085, 1.847, 6.567], [1.3, 6.728, 10.133], [5.733, 1.923, 9.229], [1.816, 2.748, 11.601], [9.48, 2.924, 5.936], [9.494, 8.159, 6.507], [8.336, 3.964, 6.562], [1.601, 9.127, 11.9], [6.788, 7.422, 6.277], [3.402, 3.036, 11.716], [6.877, 2.147, 10.315], [5.435, 0.726, 12.546], [6.843, 3.628, 5.988], [3.882, 7.246, 12.211], [4.26, 8.61, 11.389], [3.652, 4.419, 12.527], [5.891, 5.715, 12.38], [0.316, 10.064, 11.691], [8.656, 5.58, 6.458], [9.769, 8.467, 13.449], [0.212, 9.227, 6.858], [0.73, 3.912, 11.256], [4.4, 2.756, 8.834], [10.47, 4.033, 12.691], [8.275, 7.118, 6.939], [8.816, 7.125, 9.979], [1.228, 7.618, 11.49], [4.267, 8.167, 5.495], [3.259, 9.254, 6.246], [3.869, 7.798, 8.614], [1.657, 8.867, 6.134], [5.261, 3.991, 6.249], [8.74, 2.184, 13.899], [8.048, 5.993, 10.854], [9.669, 4.319, 15.098], [4.216, 2.88, 5.624], [5.12, 9.633, 12.322], [7.926, 0.766, 13.942], [7.193, 4.991, 11.766], [3.822, 3.336, 10.191], [1.594, 2.156, 6.018], [10.28, 0.24, 6.371], [2.362, 7.375, 9.042], [4.797, 8.103, 9.941], [2.926, 9.508, 11.08], [8.092, 7.309, 8.559], [8.336, 1.706, 9.786], [4.169, 1.759, 12.39], [6.84, 3.666, 10.904], [3.715, 9.208, 7.816], [9.218, 3.694, 13.64], [8.81, 8.462, 10.9], [5.203, 6.975, 6.174], [7.98, 4.551, 13.105], [8.313, 3.641, 8.143], [8.391, 10.475, 12.608], [9.4, 9.332, 12.124], [0.012, 2.103, 8.168], [10.3, 6.636, 9.565], [4.516, 6.73, 7.614], [3.172, 1.799, 6.295], [5.078, 5.465, 5.549], [3.427, 1.845, 7.906], [1.564, 5.209, 10.708], [10.076, 3.584, 10.191], [3.462, 0.288, 5.738], [4.916, 3.97, 7.861], [6.293, 0.931, 13.923], [6.498, 1.103, 11.436], [9.313, 2.744, 9.036], [4.368, 5.835, 12.885], [0.502, 9.185, 8.476], [3.456, 0.702, 14.813], [4.114, 4.568, 23.493], [1.638, 2.812, 25.251], [4.446, 6.318, 25.305], [9.696, 2.81, 25.306], [1.638, 6.315, 25.252], [0.526, 7.364, 19.282], [6.637, 4.688, 21.228], [3.004, 9.814, 23.778], [6.886, 9.816, 25.25], [5.592, 8.063, 24.88], [0.34, 4.56, 24.88], [4.114, 1.066, 23.494], [1.586, 8.065, 23.292], [0.339, 8.061, 24.879], [8.527, 6.656, 14.918], [7.952, 2.828, 21.716], [0.342, 1.061, 24.881], [8.254, 9.813, 23.778], [8.322, 8.028, 19.785], [3.009, 3.969, 16.429], [9.366, 1.062, 23.493], [1.316, 4.46, 17.863], [6.837, 8.061, 23.292], [2.709, 8.351, 15.841], [1.638, 9.813, 25.251], [5.466, 9.579, 21.471], [6.888, 6.316, 25.252], [2.61, 4.227, 19.413], [0.08, 4.503, 19.564], [1.509, 8.336, 17.738], [4.996, 3.188, 18.187], [5.5, 2.998, 21.001], [9.365, 6.264, 19.973], [1.491, 4.607, 21.202], [3.003, 6.317, 23.778], [5.589, 1.064, 24.88], [4.446, 9.814, 25.305], [6.884, 2.813, 25.25], [9.193, 2.887, 20.164], [6.7, 7.986, 21.152], [9.697, 6.311, 25.303], [1.586, 4.564, 23.295], [2.35, 1.205, 19.519], [8.253, 2.811, 23.779], [8.254, 6.312, 23.778], [4.444, 2.817, 25.306], [10.379, 7.982, 16.247], [5.618, 6.318, 20.936], [8.061, 6.303, 21.672], [9.364, 4.56, 23.494], [7.379, 7.11, 17.327], [3.004, 2.816, 23.778], [6.836, 1.063, 23.294], [2.783, 2.792, 21.624], [5.589, 4.565, 24.881], [6.503, 0.988, 21.184], [6.834, 4.565, 23.295], [9.958, 5.571, 17.305], [1.586, 1.066, 23.293], [9.365, 8.063, 23.491], [1.519, 7.959, 21.076], [5.617, 9.0, 16.424], [2.674, 6.296, 21.607], [3.869, 2.591, 19.873], [5.67, 8.478, 19.184], [4.115, 8.066, 23.491], [9.696, 9.811, 25.305], [1.232, 1.0, 21.215], [0.169, 6.267, 21.469], [9.117, 10.016, 19.686], [2.704, 9.867, 21.642], [4.079, 6.002, 14.487], [8.027, 4.599, 19.727], [8.343, 10.407, 15.248], [0.208, 9.673, 21.049], [2.118, 9.195, 13.49], [0.924, 6.2, 14.584], [2.028, 6.306, 17.12], [2.762, 8.587, 19.428], [6.631, 8.576, 17.682], [4.025, 9.702, 20.247], [1.088, 0.955, 18.063], [7.817, 9.83, 17.911], [9.728, 9.282, 15.067], [0.207, 2.864, 21.52], [4.708, 4.197, 16.764], [5.709, 3.724, 15.514], [0.101, 9.807, 18.215], [2.624, 6.55, 15.352], [2.305, 10.049, 15.122], [4.965, 5.793, 17.181], [2.238, 10.302, 17.057], [7.868, 1.238, 19.729], [10.322, 1.281, 19.638], [0.849, 2.64, 17.424], [4.883, 0.811, 19.845], [0.635, 10.639, 15.054], [9.935, 6.103, 15.594], [7.968, 9.913, 21.554]]}, "run_times": ["melt and quench of 2 cells with the learned potential PET-MAD, 64 runs (172 atoms): 3,094 to 6,171 s each on 4 vCPUs (AMD EPYC, Intel Xeon).", "r²SCAN relaxation, 128 runs (172 atoms): 133 to 1,219 s each on 16 vCPUs (AMD EPYC, Intel Xeon).", "HSE06 single point, 4 runs (172 atoms): 680 to 1,584 s each on 16 vCPUs (AMD EPYC, Intel Xeon)."]}